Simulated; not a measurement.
{"material": "Zn₀.₈₇₅Mg₀.₁₂₅Se/Ge on Ge(110)", "family": "junctions between semiconductors of different families", "design": {"substrate": "Ge", "face": "110", "first": "Zn0.875Mg0.125Se", "second": "Ge"}, "junction": "Zn₀.₈₇₅Mg₀.₁₂₅Se/Ge on Ge(110)", "substrate": "Ge", "face": "110", "method": "VASP. Each layer is strained to the substrate's lattice and relaxed in r²SCAN+rVV10. Its band edges are HSE06's, plus the shift that spin–orbit coupling gives the valence edge in r²SCAN. A superlattice of the two, relaxed in r²SCAN, lines them up. An alloy's conduction edge is the centre of its lowest unfolded valley. Its valence edge comes from the centre of its cell's three top levels, split again by the standard three-band formula, with its parents' calculated splitting under this strain and the cell's own strength of spin–orbit coupling.", "check_against_measurements": {"summary": "Against 14 measured junctions between families, the barrier for holes missed by 0.38 eV on average and by up to 0.75. Ten have germanium or its tin alloy as one side, six of them from one laboratory, and all ten steps came out too large in size. Only two join a III–V to a II–VI, and both came out about 0.2 eV too small. The other two, with silicon and copper chloride, came out 0.6 eV too small, and silicon-rich layers were left out of these rules after that was seen. Ten were measured on (001), where the offset depends on the interface's make-up, and all were calculated on (110). Barriers for electrons missed by 0.34 on average, their changes were no better than predicting none, and the gaps weren't scored.", "properties": {"barrier for holes": {"bar": "missed, with values 0.38 eV off on average against a bar of 0.34, though its error in a change is 0.17 where predicting no change has 0.49", "least_change_taken_as_resolved": "0.65 eV"}}, "failed": {"barrier for electrons": "an error in a change of 0.34 eV, against a bar of 0.17 and 0.33 for predicting no change"}}, "limits": "The atoms are at rest and the interfaces abrupt. Each layer is taken as coherent and uniform, whether or not it could be grown so. This method's gaps are mostly too small, by up to about 0.3 eV in cubic III–V compounds, 0.5 in cubic II–VI ones and 0.9 in ZnO, so it can close a narrow gap that is really open. Real interfaces between families mix and dope each other, which is left out. Against the centre of the top levels in cells of 256 atoms, in r²SCAN without spin–orbit coupling, an alloy's valence edge was mostly within 0.04 eV, but up to 0.12 too low in alloys of very unlike anions, whose highest, partly localised level lay up to 0.18 above it. The small cell also mixes the valleys, so the conduction edge can lie 0.3 eV above the cell's lowest level, and is then uncertain by about 0.1.", "definition": "A barrier is the step in energy that a carrier meets in passing from the first layer into the second, as the mean of the superlattice's two interfaces. For electrons it is the second layer's conduction edge less the first's, and for holes the first layer's valence edge less the second's.", "barriers_eV": {"HSE06": {"electrons": -0.057, "holes": -1.672}, "HSE06 with spin–orbit coupling": {"electrons": -0.057, "holes": -1.652}}, "alignment_as_calculated": "of type I, with both carriers in the second layer, though its smaller barrier is near enough to zero for the method's error to change the type", "first_layer": {"material": "Zn0.875Mg0.125Se", "cell": "one special quasirandom structure of 32 atoms", "unstrained_a_by_Vegards_law_A": 5.683, "mean_strain_in_plane_percent": -0.58, "strain_along_growth_axis_percent": 0.45, "mean_tensile_stress_in_plane_GPa": -0.7, "mean_bond_lengths_A": {"Mg–Se": 2.527, "Zn–Se": 2.445}, "band_gap_eV": {"HSE06": 2.541, "HSE06 with spin–orbit coupling": 2.425}, "HSE06_valleys_above_conduction_edge_eV": {"Γ": [0.0], "L": [1.27, 1.27, 1.19, 1.19], "X": [1.29, 1.3, 1.26], "Δ": [1.42, 1.42, 1.39]}, "splitting_of_top_two_valence_bands_from_its_parents_under_this_strain_eV": 0.04, "small_cells_own_highest_level_above_the_valence_edge_eV": -0.001, "structure_before_relaxing": {"cell_A": [[7.99, 0.0, 0.0], [0.0, 11.3, 0.0], [0.0, 0.0, 8.065]], "symbols": ["Zn", "Se", "Zn", "Se", "Zn", "Se", "Zn", "Se", "Zn", "Se", "Zn", "Se", "Zn", "Se", "Zn", "Se", "Zn", "Se", "Zn", "Se", "Mg", "Se", "Zn", "Se", "Zn", "Se", "Zn", "Se", "Zn", "Se", "Mg", "Se"], "positions_A": [[0.0, 0.0, 1.008], [0.0, 1.412, 3.024], [1.998, 2.825, 3.024], [1.998, 4.238, 1.008], [0.0, 0.0, 5.041], [0.0, 1.412, 7.057], [1.998, 2.825, 7.057], [1.998, 4.238, 5.041], [0.0, 5.65, 1.008], [0.0, 7.062, 3.024], [1.998, 8.475, 3.024], [1.998, 9.888, 1.008], [0.0, 5.65, 5.041], [0.0, 7.062, 7.057], [1.998, 8.475, 7.057], [1.998, 9.888, 5.041], [3.995, 0.0, 1.008], [3.995, 1.412, 3.024], [5.993, 2.825, 3.024], [5.993, 4.238, 1.008], [3.995, 0.0, 5.041], [3.995, 1.412, 7.057], [5.993, 2.825, 7.057], [5.993, 4.238, 5.041], [3.995, 5.65, 1.008], [3.995, 7.062, 3.024], [5.993, 8.475, 3.024], [5.993, 9.888, 1.008], [3.995, 5.65, 5.041], [3.995, 7.062, 7.057], [5.993, 8.475, 7.057], [5.993, 9.888, 5.041]]}, "structure_after_relaxing": {"cell_A": [[7.99, 0.0, 0.0], [0.0, 11.3, 0.0], [0.0, 0.0, 8.074]], "symbols": ["Zn", "Se", "Zn", "Se", "Zn", "Se", "Zn", "Se", "Zn", "Se", "Zn", "Se", "Zn", "Se", "Zn", "Se", "Zn", "Se", "Zn", "Se", "Mg", "Se", "Zn", "Se", "Zn", "Se", "Zn", "Se", "Zn", "Se", "Mg", "Se"], "positions_A": [[0.016, 0.021, 1.02], [0.006, 1.421, 3.032], [1.979, 2.847, 3.02], [1.988, 4.228, 1.016], [0.021, 0.012, 5.039], [0.001, 1.406, 7.064], [1.981, 2.842, 7.074], [1.995, 4.215, 5.041], [0.015, 5.639, 1.016], [0.001, 7.037, 3.019], [1.985, 8.461, 3.018], [1.998, 9.88, 1.008], [0.013, 5.637, 5.036], [0.048, 6.989, 7.068], [1.98, 8.459, 7.072], [1.954, 9.83, 5.046], [3.977, 0.03, 1.014], [3.991, 1.488, 2.963], [6.012, 2.855, 3.018], [6.002, 4.252, 1.009], [3.994, 0.032, 5.022], [3.996, 1.464, 7.114], [6.01, 2.849, 7.074], [5.994, 4.236, 5.046], [3.979, 5.636, 1.019], [3.996, 7.054, 3.026], [6.007, 8.464, 3.021], [5.989, 9.94, 1.073], [3.98, 5.637, 5.036], [3.933, 7.0, 7.066], [5.994, 8.462, 7.089], [6.05, 9.878, 4.998]]}}, "second_layer": {"material": "Ge", "cell": "four atoms", "unstrained_a_by_Vegards_law_A": 5.65, "mean_strain_in_plane_percent": 0.0, "strain_along_growth_axis_percent": -0.0, "mean_tensile_stress_in_plane_GPa": -0.1, "mean_bond_lengths_A": {"Ge–Ge": 2.447}, "band_gap_eV": {"HSE06": 0.812, "HSE06 with spin–orbit coupling": 0.716}, "HSE06_valleys_above_conduction_edge_eV": {"L": [-0.0, -0.0, 0.0, 0.0], "Γ": [0.09], "Δ": [0.24, 0.24, 0.24], "X": [0.44, 0.44, 0.44]}, "r2SCAN_splitting_of_top_two_valence_bands_eV": 0.0, "structure_before_relaxing": {"cell_A": [[3.995, 0.0, 0.0], [0.0, 5.65, 0.0], [0.0, 0.0, 3.995]], "symbols": ["Ge", "Ge", "Ge", "Ge"], "positions_A": [[0.0, 0.0, 0.999], [0.0, 1.412, 2.996], [1.998, 2.825, 2.996], [1.998, 4.238, 0.999]]}, "structure_after_relaxing": {"cell_A": [[3.995, 0.0, 0.0], [0.0, 5.65, 0.0], [0.0, 0.0, 3.995]], "symbols": ["Ge", "Ge", "Ge", "Ge"], "positions_A": [[0.0, 0.0, 0.999], [0.0, 1.412, 2.996], [1.998, 2.825, 2.996], [1.998, 4.238, 0.999]]}}, "superlattice_before_relaxing": {"cell_A": [[7.99, 0.0, 0.0], [0.0, 11.3, 0.0], [0.0, 0.0, 32.128]], "symbols": ["Zn", "Se", "Zn", "Se", "Zn", "Se", "Zn", "Se", "Zn", "Se", "Zn", "Se", "Zn", "Se", "Zn", "Se", "Zn", "Se", "Zn", "Se", "Mg", "Se", "Zn", "Se", "Zn", "Se", "Zn", "Se", "Zn", "Se", "Mg", "Se", "Zn", "Se", "Zn", "Se", "Zn", "Se", "Zn", "Se", "Zn", "Se", "Zn", "Se", "Zn", "Se", "Zn", "Se", "Zn", "Se", "Zn", "Se", "Mg", "Se", "Zn", "Se", "Zn", "Se", "Zn", "Se", "Zn", "Se", "Mg", "Se", "Ge", "Ge", "Ge", "Ge", "Ge", "Ge", "Ge", "Ge", "Ge", "Ge", "Ge", "Ge", "Ge", "Ge", "Ge", "Ge", "Ge", "Ge", "Ge", "Ge", "Ge", "Ge", "Ge", "Ge", "Ge", "Ge", "Ge", "Ge", "Ge", "Ge", "Ge", "Ge", "Ge", "Ge", "Ge", "Ge", "Ge", "Ge", "Ge", "Ge", "Ge", "Ge", "Ge", "Ge", "Ge", "Ge", "Ge", "Ge", "Ge", "Ge", "Ge", "Ge", "Ge", "Ge", "Ge", "Ge", "Ge", "Ge", "Ge", "Ge", "Ge", "Ge", "Ge", "Ge"], "positions_A": [[0.016, 0.021, 1.02], [0.006, 1.421, 3.032], [1.979, 2.847, 3.02], [1.988, 4.228, 1.016], [0.021, 0.012, 5.039], [0.001, 1.406, 7.064], [1.981, 2.842, 7.074], [1.995, 4.215, 5.041], [0.015, 5.639, 1.016], [0.001, 7.037, 3.019], [1.985, 8.461, 3.018], [1.998, 9.88, 1.008], [0.013, 5.637, 5.036], [0.048, 6.989, 7.068], [1.98, 8.459, 7.072], [1.954, 9.83, 5.046], [3.977, 0.03, 1.014], [3.991, 1.488, 2.963], [6.012, 2.855, 3.018], [6.002, 4.252, 1.009], [3.994, 0.032, 5.022], [3.996, 1.464, 7.114], [6.01, 2.849, 7.074], [5.994, 4.236, 5.046], [3.979, 5.636, 1.019], [3.996, 7.054, 3.026], [6.007, 8.464, 3.021], [5.989, 9.94, 1.073], [3.98, 5.637, 5.036], [3.933, 7.0, 7.066], [5.994, 8.462, 7.089], [6.05, 9.878, 4.998], [0.016, 0.021, 9.094], [0.006, 1.421, 11.105], [1.979, 2.847, 11.094], [1.988, 4.228, 9.089], [0.021, 0.012, 13.112], [0.001, 1.406, 15.138], [1.981, 2.842, 15.147], [1.995, 4.215, 13.114], [0.015, 5.639, 9.09], [0.001, 7.037, 11.093], [1.985, 8.461, 11.092], [1.998, 9.88, 9.081], [0.013, 5.637, 13.109], [0.048, 6.989, 15.141], [1.98, 8.459, 15.145], [1.954, 9.83, 13.119], [3.977, 0.03, 9.088], [3.991, 1.488, 11.036], [6.012, 2.855, 11.091], [6.002, 4.252, 9.082], [3.994, 0.032, 13.095], [3.996, 1.464, 15.188], [6.01, 2.849, 15.147], [5.994, 4.236, 13.119], [3.979, 5.636, 9.093], [3.996, 7.054, 11.1], [6.007, 8.464, 11.094], [5.989, 9.94, 9.147], [3.98, 5.637, 13.109], [3.933, 7.0, 15.139], [5.994, 8.462, 15.163], [6.05, 9.878, 13.072], [7.99, 0.0, 17.146], [7.99, 1.412, 19.143], [1.998, 2.825, 19.143], [1.998, 4.238, 17.146], [7.99, 0.0, 21.141], [7.99, 1.412, 23.139], [1.998, 2.825, 23.139], [1.998, 4.238, 21.141], [7.99, 0.0, 25.136], [7.99, 1.412, 27.134], [1.998, 2.825, 27.134], [1.998, 4.238, 25.136], [7.99, 0.0, 29.131], [7.99, 1.412, 31.129], [1.998, 2.825, 31.129], [1.998, 4.238, 29.131], [7.99, 5.65, 17.146], [7.99, 7.062, 19.143], [1.998, 8.475, 19.143], [1.998, 9.888, 17.146], [7.99, 5.65, 21.141], [7.99, 7.062, 23.139], [1.998, 8.475, 23.139], [1.998, 9.888, 21.141], [7.99, 5.65, 25.136], [7.99, 7.062, 27.134], [1.998, 8.475, 27.134], [1.998, 9.888, 25.136], [7.99, 5.65, 29.131], [7.99, 7.062, 31.129], [1.998, 8.475, 31.129], [1.998, 9.888, 29.131], [3.995, 0.0, 17.146], [3.995, 1.412, 19.143], [5.993, 2.825, 19.143], [5.993, 4.238, 17.146], [3.995, 0.0, 21.141], [3.995, 1.412, 23.139], [5.993, 2.825, 23.139], [5.993, 4.238, 21.141], [3.995, 0.0, 25.136], [3.995, 1.412, 27.134], [5.993, 2.825, 27.134], [5.993, 4.238, 25.136], [3.995, 0.0, 29.131], [3.995, 1.412, 31.129], [5.993, 2.825, 31.129], [5.993, 4.238, 29.131], [3.995, 5.65, 17.146], [3.995, 7.062, 19.143], [5.993, 8.475, 19.143], [5.993, 9.888, 17.146], [3.995, 5.65, 21.141], [3.995, 7.062, 23.139], [5.993, 8.475, 23.139], [5.993, 9.888, 21.141], [3.995, 5.65, 25.136], [3.995, 7.062, 27.134], [5.993, 8.475, 27.134], [5.993, 9.888, 25.136], [3.995, 5.65, 29.131], [3.995, 7.062, 31.129], [5.993, 8.475, 31.129], [5.993, 9.888, 29.131]]}, "superlattice_after_relaxing": {"cell_A": [[7.99, 0.0, 0.0], [0.0, 11.3, 0.0], [0.0, 0.0, 32.128]], "symbols": ["Zn", "Se", "Zn", "Se", "Zn", "Se", "Zn", "Se", "Zn", "Se", "Zn", "Se", "Zn", "Se", "Zn", "Se", "Zn", "Se", "Zn", "Se", "Mg", "Se", "Zn", "Se", "Zn", "Se", "Zn", "Se", "Zn", "Se", "Mg", "Se", "Zn", "Se", "Zn", "Se", "Zn", "Se", "Zn", "Se", "Zn", "Se", "Zn", "Se", "Zn", "Se", "Zn", "Se", "Zn", "Se", "Zn", "Se", "Mg", "Se", "Zn", "Se", "Zn", "Se", "Zn", "Se", "Zn", "Se", "Mg", "Se", "Ge", "Ge", "Ge", "Ge", "Ge", "Ge", "Ge", "Ge", "Ge", "Ge", "Ge", "Ge", "Ge", "Ge", "Ge", "Ge", "Ge", "Ge", "Ge", "Ge", "Ge", "Ge", "Ge", "Ge", "Ge", "Ge", "Ge", "Ge", "Ge", "Ge", "Ge", "Ge", "Ge", "Ge", "Ge", "Ge", "Ge", "Ge", "Ge", "Ge", "Ge", "Ge", "Ge", "Ge", "Ge", "Ge", "Ge", "Ge", "Ge", "Ge", "Ge", "Ge", "Ge", "Ge", "Ge", "Ge", "Ge", "Ge", "Ge", "Ge", "Ge", "Ge", "Ge", "Ge"], "positions_A": [[0.005, -0.023, 0.965], [0.007, 1.269, 3.063], [1.984, 2.686, 3.007], [1.998, 4.161, 1.03], [0.02, -0.132, 5.059], [0.002, 1.257, 7.077], [1.986, 2.685, 7.064], [1.999, 4.056, 5.032], [0.007, 5.636, 0.942], [0.005, 6.869, 3.064], [1.986, 8.285, 3.034], [2.001, 9.788, 1.061], [0.016, 5.472, 5.065], [0.045, 6.842, 7.079], [1.982, 8.303, 7.066], [1.951, 9.683, 5.044], [3.999, -0.026, 0.938], [3.997, 1.327, 2.986], [6.013, 2.69, 3.02], [6.001, 4.16, 1.036], [3.985, -0.122, 5.042], [3.998, 1.307, 7.124], [6.009, 2.692, 7.069], [5.995, 4.078, 5.044], [3.998, 5.64, 0.964], [3.999, 6.898, 3.08], [6.014, 8.283, 3.003], [5.997, 9.787, 1.04], [3.983, 5.476, 5.066], [3.942, 6.856, 7.077], [5.998, 8.319, 7.037], [6.046, 9.74, 4.954], [0.015, -0.135, 9.096], [0.005, 1.266, 11.099], [1.983, 2.682, 11.048], [1.991, 4.078, 9.065], [0.022, -0.155, 13.099], [0.0, 1.314, 15.098], [1.976, 2.824, 15.206], [1.997, 4.044, 13.061], [0.015, 5.484, 9.093], [0.0, 6.885, 11.088], [1.984, 8.307, 11.049], [1.998, 9.732, 9.06], [0.017, 5.449, 13.076], [0.075, 6.873, 15.102], [1.983, 8.451, 15.201], [1.952, 9.672, 13.066], [3.98, -0.126, 9.096], [3.993, 1.318, 11.051], [6.01, 2.692, 11.047], [6.0, 4.101, 9.062], [3.981, -0.132, 13.116], [3.995, 1.375, 15.186], [6.015, 2.828, 15.189], [5.992, 4.074, 13.061], [3.98, 5.484, 9.094], [3.995, 6.907, 11.088], [6.008, 8.31, 11.035], [5.991, 9.783, 9.096], [3.976, 5.455, 13.064], [3.914, 6.887, 15.084], [5.998, 8.344, 15.09], [6.041, 9.733, 12.998], [7.983, 0.042, 17.255], [7.991, 1.595, 19.149], [1.993, 3.002, 19.186], [1.987, 4.27, 17.111], [7.985, 0.152, 21.136], [7.988, 1.571, 23.133], [1.994, 2.987, 23.162], [1.993, 4.409, 21.173], [7.99, 0.16, 25.133], [7.991, 1.57, 27.13], [1.997, 2.982, 27.157], [1.995, 4.397, 25.159], [7.992, 0.178, 29.135], [7.993, 1.459, 31.212], [2.001, 2.854, 31.04], [1.999, 4.415, 29.149], [7.996, 5.67, 17.279], [7.982, 7.258, 19.146], [1.997, 8.656, 19.151], [1.995, 9.948, 17.078], [7.983, 5.816, 21.135], [7.986, 7.224, 23.138], [1.995, 8.633, 23.159], [1.996, 10.043, 21.161], [7.989, 5.809, 25.133], [7.99, 7.218, 27.129], [1.998, 8.63, 27.158], [1.996, 10.046, 25.157], [7.992, 5.827, 29.134], [7.993, 7.122, 31.2], [2.002, 8.513, 31.045], [2.0, 10.069, 29.149], [3.992, 0.046, 17.286], [3.985, 1.595, 19.172], [5.988, 2.998, 19.159], [5.999, 4.286, 17.084], [3.994, 0.154, 21.151], [3.992, 1.574, 23.14], [5.991, 2.985, 23.157], [5.99, 4.397, 21.16], [3.993, 0.16, 25.133], [3.995, 1.572, 27.123], [5.994, 2.983, 27.156], [5.992, 4.397, 25.156], [3.997, 0.179, 29.121], [3.998, 1.457, 31.194], [5.995, 2.854, 31.044], [5.995, 4.414, 29.151], [3.985, 5.66, 17.254], [3.997, 7.246, 19.133], [5.987, 8.674, 19.154], [5.984, 9.96, 17.081], [3.995, 5.814, 21.132], [3.994, 7.223, 23.136], [5.99, 8.635, 23.169], [5.988, 10.04, 21.174], [3.994, 5.807, 25.133], [3.996, 7.217, 27.131], [5.993, 8.63, 27.158], [5.991, 10.049, 25.162], [3.997, 5.826, 29.137], [3.999, 7.116, 31.209], [5.994, 8.512, 31.037], [5.994, 10.068, 29.145]]}, "run_times": ["r²SCAN+rVV10 relaxation of a strained layer in VASP, 2 runs (4 to 32 atoms): 65 to 2,430 s each on 16 vCPUs (Intel Xeon).", "r²SCAN and HSE06 levels of a strained layer in VASP, 2 runs (4 to 32 atoms): 246 to 1,227 s each on 16 vCPUs (Intel Xeon).", "r²SCAN levels of a strained layer, without and with spin–orbit coupling, in VASP, 2 runs (4 to 32 atoms): 62 to 608 s each on 16 vCPUs (Intel Xeon).", "r²SCAN relaxation of the superlattice in VASP (128 atoms): 4,159 s on 60 vCPUs (AMD EPYC)."]}